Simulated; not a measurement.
{"formula": "TeO2", "space_group": "Pbca", "property": "point defect", "of": {"defect": "Sn on Te's site"}, "method": {"name": "DD-RSH-CAM supercell at one k-point, with the atoms held where r²SCAN+rVV10 left them after a search in PBEsol, and corrected for its size", "program": "VASP 6.6.1, with our DFT code for the band gap and the permittivities, and pydefect 0.10.1 for the correction", "known_error": "This sort of defect wasn't checked systematically, but donors' levels deeper than 0.1 eV were 0.4 eV from measured ones on average, and anion vacancies' 0.2 eV."}, "notes": ["Charges from 0 to −2 were calculated, in a supercell of 96 atoms whose images lie 11.2 Å apart. There, at one mean-value k-point, away from Γ, VASP relaxed seven defect structures with PBEsol, and then, with r²SCAN+rVV10, the best at each charge that the defect held. A relaxation stops, often at its first step in the second functional, once it is predicted to gain under 4 meV more in the first or 8 meV in the second, and that gain is counted. One that runs out of steps may have up to 50 meV left. The size correction (after Kumagai and Oba) uses a static permittivity of 8 to 23 by axis.", "Only the nearest neighbours are listed, so longer bonds may be left out.", "The remaining notes are on the crystal's structure and ground state.", "A real form can lie above another if it is made at high pressure or temperature. DFT can also misrank two forms, as r²SCAN puts rutile above anatase, and hcp Co above bcc.", "The gap in r²SCAN+rVV10 is typically 20 to 30% too narrow, by our tests."], "caution": "Some of these results are doubtful; see the notes after them.", "values": {"host_band_gap_eV": 4.04, "stable_charges": [0, -1, -2], "further_charges_may_be_stable": true, "transition_levels": [{"charges": "0/-1", "above_valence_band_eV": 2.91, "below_conduction_band_eV": 1.13}, {"charges": "-1/-2", "above_valence_band_eV": 3.06, "below_conduction_band_eV": 0.98}]}, "structure": {"cell": {"a": 5.359, "b": 5.61, "c": 12.159}, "sites": [["Te", "8c", 0.0205, 0.123, 0.1177], ["O", "8c", 0.139, 0.1697, 0.9715], ["O", "8c", 0.2137, 0.0808, 0.6666]], "relaxed_in": "r²SCAN+rVV10", "starting_structure": "a measured one from the Crystallography Open Database"}, "ground_state": {"method": "r²SCAN+rVV10", "program": "our DFT code", "energy_above_hull_meV_per_atom": 7, "magnetic_order": "none"}, "notes_on_the_results": {"notes": ["VASP then ran DD-RSH-CAM on three of the defect's structures and on the perfect cell, with the atoms held. Those are the states that were stable in r²SCAN or might become so, and the hybrid hasn't tested any other charge. The valence-band top is the perfect cell's highest level, moved by r²SCAN's step from its k-point to the true top, and the gap of 4.0 eV is DD-RSH-CAM's by our DFT code. These values leave out spin–orbit coupling, which narrows the ground state's gap by 0.07 eV. DD-RSH-CAM's share of exact exchange falls from 100% at short range to 21% at long range, which is the inverse of the crystal's electronic permittivity, and is half way between at 0.4 Å.", "As the Fermi level rises through the gap, the defect's charge goes from 0 to −1, then −2. (0/−1) lies 2.91 eV above the valence-band top and 1.13 eV below the conduction-band bottom. (−1/−2) lies 3.06 eV above the valence-band top and 0.98 eV below the conduction-band bottom. No positive state was found to be stable in the gap.", "Counting from the valence-band top, the study from r²SCAN+rVV10's energies, in HSE06's gap of 3.3 eV, has (0/−2) at 2.31 eV. That puts (0/−2) 0.99 eV below HSE06's conduction-band bottom.", "At a charge of −2, it has 4 O at 2.17 to 2.38 Å, where Te had 4 O at 1.91 to 2.15 Å. At a charge of −1, with one unpaired electron and 50% of the atoms' spin on one Sn, it has 5 O at 2.07 to 2.45 Å, where Te had 5 O at 1.91 to 2.59 Å. At a charge of 0, it has 5 O at 2.01 to 2.16 Å, where Te had 4 O at 1.91 to 2.15 Å, and lies 0.4 Å off the site.", "At a charge of −2, DD-RSH-CAM leaves a force of 0.9 eV/Å, net of any in the perfect cell, on an atom, so that state might gain up to some tenths of an eV by relaxing.", "No run was made at a positive charge, since the search stops where PBEsol shows no level of the defect's own for more holes, so such a state isn't ruled out.", "The charge −1 is stable by only 0.07 eV, which is within this method's error, so it may not be stable at all. In our tests on nine oxides of Zn, Cd or main-group metals, DD-RSH-CAM's gap was always wider than the measured one, by 0.7 eV on average. So this gap may be too wide, and levels may lie nearer one edge or both than is given.", "The remaining notes are on the crystal's structure and ground state.", "The crystal lies 7 meV per atom above another structure of this formula, a measured one (COD 1530871) in space group P4_32_12, whose strongest bonds, judged by their lengths, form a three-dimensional network."]}, "run_times": {"this_property": ["Our DFT code, r²SCAN DFPT permittivity and Born charges with their ground state (24 atoms, 48 k-points, further k-points of its own for the field's response): 36 s on 16 vCPUs (AMD EPYC).", "Our DFT code, RPA@r²SCAN dielectric matrix at one q-point with its ground state (24 atoms, 2 k-points, 1,525 empty bands, 150 eV screening cutoff): 47 s on 16 vCPUs (AMD EPYC).", "Our DFT code, DD-RSH-CAM single point (24 atoms, 24 k-points): 98 s on 16 vCPUs (AMD EPYC).", "Our DFT code, DD-RSH-CAM's screened stand-in single point with band energies (24 atoms, 24 k-points, bands at 1 k-point): 2.3 min on 16 vCPUs (AMD EPYC).", "Our DFT code, r²SCAN single point, 2 runs (24 atoms): 9 s (24 k-points) and 24 s (100 k-points) on 4 vCPUs (AMD EPYC).", "Our DFT code, r²SCAN single point with band energies (24 atoms, 24 k-points, bands at 70 k-points): 13 s on 16 vCPUs (AMD EPYC).", "Our DFT code, r²SCAN single point with band energies, 2 runs (24 atoms): 12 s (24 k-points, bands at 12 k-points) and 24 s (64 k-points, bands at 4 k-points) on 4 vCPUs (AMD EPYC).", "Our DFT code, HSE06 single point with band energies (24 atoms, 24 k-points, bands at 1 k-point): 91 s on 16 vCPUs (AMD EPYC).", "Our DFT code, r²SCAN DFPT Γ-point phonons, permittivity and Born charges with their ground state (24 atoms, 48 k-points, further k-points of its own for the field's response): 84 s on 16 vCPUs (AMD EPYC).", "pydefect, finite-size charge corrections, 8 runs: 3 s each on 4 vCPUs (AMD EPYC), summing to 24 s.", "Its runs, timed or not, include those on the perfect crystal, and the semilocal search for the defect's structures."]}}